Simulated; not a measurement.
{"formula": "AcZn2VN4", "space_group": "I-42m", "property": "spin–orbit splittings at the band edges", "method": {"name": "r²SCAN with spin–orbit coupling", "program": "dft", "known_error": "In our tests on 11 semiconductors with no atom heavier than tellurium, r²SCAN's split-off energies were typically 5% under the measured ones (in Carrier and Wei, arXiv:cond-mat/0403409), while its gaps are usually too narrow, and its spin splittings have had only one test against measurement (Sakano et al., arXiv:1205.3005)."}, "notes": ["The bands, and so the gap, were made self-consistent with spin–orbit coupling, with no atom moved.", "Coordinates of k are in the reciprocal axes of the conventional cell.", "The remaining notes are on the crystal's structure and ground state.", "The gap in r²SCAN is typically 20 to 30% too narrow, by our tests."], "values": {"r²SCAN_gap_without_the_coupling_eV": 1.44, "r²SCAN_gap_with_the_coupling_eV": 1.44, "valence_top_at": "zone-boundary point k = (0.5, 0.5, 0)", "conduction_bottom_at": "zone-boundary point k = (0, 0, 1)", "valence_spin_splitting_meV": 0, "valence_spin_splitting_coefficient_α_eV_Å": "under 0.05", "conduction_spin_splitting_meV": 0, "conduction_spin_splitting_coefficient_α_eV_Å": "under 0.05"}, "structure": {"cell": {"a": 5.37, "c": 7.349}, "sites": [["Zn", "4d", 0, 0.5, 0.25], ["Ac", "2a", 0, 0, 0], ["V", "2b", 0, 0, 0.5], ["N", "8i", 0.1922, 0.1922, 0.3526]], "relaxed_in": "r²SCAN", "starting_structure": "a calculated one from the Alexandria database"}, "ground_state": {"method": "r²SCAN", "program": "dft", "energy_above_hull_meV_per_atom": 0, "magnetic_order": "none"}, "notes_on_the_results": {"notes": ["Without the coupling, neither edge is a threefold level that lies clear of the other bands, so no split-off energy is given.", "Spins at the valence edge: the band's two branches lie within 1 meV of each other. Near the zone-boundary point k = (0.5, 0.5, 0) they have no splitting that is linear in k, or one with a coefficient under 0.05 eV Å. The fit gives about 0.047, which is too small to be resolved here.", "Spins at the conduction edge: the band's two branches lie within 1 meV of each other. Near the zone-boundary point k = (0, 0, 1) they have no splitting that is linear in k, or one with a coefficient under 0.05 eV Å."]}, "run_times": {"this_property": ["r²SCAN+SOC single point with band energies (8 atoms, 5×5×5 k-mesh, with a search for the band edges over many further k-points): 38 s on 16 vCPUs (Intel Xeon)."]}}